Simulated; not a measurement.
{"formula": "K2NaAg2Cl7", "space_group": "I4/mmm", "property": "relaxed structure and formation energy", "method": {"name": "r²SCAN+rVV10", "program": "dft"}, "notes": ["A learned potential took the relaxation's first steps, and DFT finished it. No distortion of lower symmetry was looked for, except any that an order of spins or orbitals brings, so the crystal may be unstable against one.", "The hull is built from a list of measured and predicted phases of these elements, in the same method. Most of those were relaxed by a learned potential and then loosely by DFT, which in a few left the potential's cell as it was.", "In our tests the cohesive energies of 22 transition metals missed by 0.4 eV per atom on average, and a compound carries its elements' errors in proportion.", "The states at the Fermi level are averaged over about 0.1 eV.", "A label such as Cl1 counts that element's sites, in the structure's order.", "The formation energy is relative to bcc K, bcc Na, fcc Ag and Cl₂ molecules.", "Our list of phases has no other structure of this formula, so none was compared."], "caution": "Some of these results are doubtful; see the notes after them.", "values": {"formation_energy_eV_per_atom": -1.391, "energy_above_hull_meV_per_atom": 72, "cohesive_energy_eV_per_atom": 2.93, "band_gap_eV": 0.0, "states_at_fermi_level_per_eV_per_atom": 0.17, "unenhanced_sommerfeld_coefficient_mJ_per_K2_per_mol_of_atoms": 0.39, "density_g_per_cm3": 2.98, "volume_Å3_per_atom": 26.25, "magnetic_order": "none", "dimensions_of_bonding": 3, "is_polar": false, "nearest_neighbours_Å": {"Ag–Cl": 2.49, "K–Cl": 3.06, "Na–Cl": 3.42}, "neighbours": {"K": "9 Cl (1 at 3.06, 4 at 3.31 and 4 at 3.58 Å)", "Na": "12 Cl (8 at 3.42 and 4 at 3.54 Å) [NaCl₁₂ cuboctahedron]", "Ag": "6 Cl (1 at 2.49, 4 at 2.51 and 1 at 2.53 Å) [AgCl₆ octahedron, angles 86 to 94°]", "Cl1": "2 Ag at 2.49 Å (180° apart) and 4 Na at 3.54 Å", "Cl2": "1 Ag at 2.53 Å and 5 K (1 at 3.06 and 4 at 3.58 Å)", "Cl3": "2 Ag at 2.51 Å (173° apart), 2 K at 3.31 Å and 2 Na at 3.42 Å"}, "lowest_mixture_of_other_formulas": [{"formula": "KAgCl3", "space_group": "Pnma", "share_of_atoms": 0.833, "formation_energy_eV_per_atom": -1.326, "structure_is_from": "Alexandria"}, {"formula": "NaCl", "space_group": "Fm-3m", "share_of_atoms": 0.167, "formation_energy_eV_per_atom": -2.147, "structure_is_from": "the Materials Project"}], "energy_above_that_mixture_meV_per_atom": 72}, "structure": {"cell": {"a": 5.007, "c": 25.129}, "sites": [["K", "4e", 0, 0, 0.1786], ["Na", "2a", 0, 0, 0], ["Ag", "4e", 0, 0, 0.4009], ["Cl", "2b", 0, 0, 0.5], ["Cl", "4e", 0, 0, 0.3003], ["Cl", "8g", 0, 0.5, 0.0926]], "relaxed_in": "r²SCAN+rVV10", "before_relaxation": {"source": "a calculated one from the Alexandria database", "space_group": "I4/mmm", "cell": {"a": 5.132, "c": 25.369}, "sites": [["K", "4e", 0, 0, 0.178], ["Na", "2a", 0, 0, 0], ["Ag", "4e", 0, 0, 0.4012], ["Cl", "2b", 0, 0, 0.5], ["Cl", "4e", 0, 0, 0.3011], ["Cl", "8g", 0, 0.5, 0.0918]]}}, "notes_on_the_results": {"notes": ["Through its 12 Cl, Na shares faces with 4 Na and 8 Ag, and corners with 4 Na. Through its 6 Cl, Ag shares faces with 4 Na, and corners with 5 Ag (Ag–Cl–Ag 173 to 180°). That count leaves out K.", "No lower state came from starting with parallel or opposed spins.", "By the formula's charges, there are holes on its Ag or its anions, which r²SCAN+rVV10 may spread too far. So the real crystal may have moments or a gap, as most other salts with such holes do in our calculations."], "on_the_method": {"known_error": "On compounds with a large volume per atom in our tests, it missed measured formation enthalpies by 0.06 eV per atom and volumes by 1.7% on average. Its competing phases and elements may have used any of our builds. Put on one zero, their energies agreed within 0.13 meV per atom in nine of ten, but about one magnetic run in fifty ended in another state."}}, "run_times": {"relaxation_and_ground_state": ["The learned potential PET-MAD, first guess at the structure, which DFT may not use (12 atoms): 12 s on 4 vCPUs (AMD EPYC).", "r²SCAN+rVV10 single point, 8 runs (12 atoms): from 10 s (72 k-points, light settings) to 33 s (64 k-points, spin-polarised, light settings) on 4 vCPUs (Intel Xeon), summing to 2.9 min.", "r²SCAN+rVV10 single point, 8 runs (24 atoms, spin-polarised, light settings): from 6 s (32 k-points) to 18 s (36 k-points) on 16 vCPUs, summing to 93 s.", "r²SCAN+rVV10 relaxation, 2 runs (12 atoms): 10 s (128 k-points, 6 steps) and 13 s (288 k-points, 2 steps) on 16 vCPUs (Intel Xeon).", "r²SCAN+rVV10 single point with band energies (12 atoms, 144 k-points, bands at 91 k-points): 14 s on 16 vCPUs (Intel Xeon).", "Together these used 47 vCPU-minutes."]}}